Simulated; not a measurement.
{"molecule": "CuCp(PF3)", "what": "The cross section and rate for the ionisation of (cyclopentadienyl)(trifluorophosphine)copper by electrons, with its polarisability, in the gas", "formula": "C5H5CuF3P", "ligands": {"Cp": "cyclopentadienyl", "PF3": "trifluorophosphine"}, "about": "Each species is calculated as one molecule in vacuum, in its lowest form found. Molecules are chosen to fill series, and some have never been made.", "series": ["The ions of MCp(PF3), in the gas", "The ions of Cu(PF3)X, in the gas", "The ions of CuCpL (L neutral), in the gas"], "method": {"structure": "The lowest form found of the neutral, a singlet, from starts that the learned potential OrbMol-v2 proposed. It was relaxed in ωB97X-D3(BJ), in PySCF.", "cross_section": "The binary-encounter-Bethe (BEB) model of Kim and Rudd (Phys. Rev. A 50, 3954), a formula with no fitted constant, on the binding and kinetic energies of Hartree–Fock orbitals from PySCF 2.15.1. Those are in def2-TZVP. The level with the largest share (98%) of the orbital that ωB97X-D3(BJ)'s ion lacks is moved to ωB97M-V's vertical ionisation energy, as is any that lies above that, and the others keep Hartree–Fock's energies, which are often too deep. The rates depend strongly on those levels, so they're rougher than the peak. It's the total over all the ions that a collision gives, but leaves out excitation followed by autoionisation. Orbitals of like energies are listed together. Atoms beyond Ne have that basis uncontracted, and SBKJC core potentials, after Huo and Kim (Chem. Phys. Lett. 319, 576). Ionisation from those cores is left out.", "on_G₀W₀'s_levels": "The same sum, on ωB97X-D3(BJ)'s orbitals in that basis, with their binding energies from PySCF's G₀W₀ (density-fitted, by analytic continuation), and with no level moved. Each estimates a band of the photoelectron spectrum, without spin–orbit coupling, though beyond about 20 eV a real band often breaks up into satellites. Levels that DFT puts deeper than 40 eV only keep DFT's energies, and are marked so. A level's make-up is Löwdin's, in the free atoms' orbitals.", "dipole_and_polarisability": "ωB97M-V without its VV10 term, in PySCF, with all electrons in x2c-TZVPPall and diffuse functions. The polarisability is the electronic part alone, from the dipole in small static fields."}, "checks_against_measurements": ["On 1 measured peak cross section of a transition metal's compound, BEB on Hartree–Fock's levels is off by 0.30 Å² (2.0%), but that is too few to judge. BEB on G₀W₀'s levels is off by 9.7%.", "The rates, and the cross sections away from the peak, aren't checked.", "On 23 measured first photoelectron bands of transition metals' compounds (mostly closed shells), G₀W₀ is off by a mean of 0.25 eV (2.6%) and at most 0.7 eV, which passes the limit of 5% that was set beforehand. Their deeper levels aren't checked.", "On 16 measured polarisabilities (of hydrides, halides, three metallocenes and OsO4), ωB97M-V is off by a mean of 0.31 Å³ (3.6%), which passes the limit of 6% that was set beforehand, as do its trends. It had no case like this one, so this counts as unchecked."], "vertical_ionisation_energy_eV": {"ωB97M-V": 8.13, "PBE0-D3(BJ)": 8.08, "r²SCAN-D4": 8.05, "B2GP-PLYP-D3(BJ)": 8.26}, "Hartree–Fock_orbitals_[binding_eV,kinetic_eV,electrons]": [[8.1, 39.1, 4, "moved to the ionisation energy"], [12.7, 140.9, 2], [13.9, 75.7, 4], [13.9, 141.1, 4], [14.2, 48.9, 2], [14.7, 225.1, 4], [15.4, 116.4, 4], [16.5, 118.4, 2], [18.8, 90.9, 2], [19.1, 34.1, 2], [19.2, 88.8, 4], [19.8, 37.1, 4], [20.4, 81.9, 4], [21.8, 68.5, 2], [22.3, 75.5, 4], [25.8, 41.9, 4], [25.8, 63.6, 2], [31.6, 38.0, 2], [45.3, 104.7, 4], [46.8, 92.6, 2], [93.3, 137.6, 6], [142.0, 72.2, 2], [305.4, 435.9, 10], [717.5, 1013.4, 6]], "BEB_cross_section_Å²": {"10 eV": 0.722, "12 eV": 1.46, "15 eV": 2.59, "20 eV": 4.98, "30 eV": 9.82, "50 eV": 14.9, "70 eV": 16.8, "100 eV": 17.3, "200 eV": 15.2, "500 eV": 9.9, "1000 eV": 6.28}, "its_peak": {"eV": 97, "Å²": 17.3}, "BEB_rate_coefficient_for_Maxwellian_electrons_m³_per_s": {"kT = 2 eV": {"value": 7.5e-16, "with_the_methods'_highest_and_lowest_ionisation_energies": [6.9e-16, 8e-16]}, "kT = 3 eV": {"value": 4.3e-15, "with_the_methods'_highest_and_lowest_ionisation_energies": [4e-15, 4.5e-15]}, "kT = 5 eV": {"value": 2.2e-14, "with_the_methods'_highest_and_lowest_ionisation_energies": [2.1e-14, 2.2e-14]}, "kT = 10 eV": {"value": 1.1e-13, "with_the_methods'_highest_and_lowest_ionisation_energies": [1e-13, 1.1e-13]}}, "on_G₀W₀'s_levels": {"G₀W₀_levels_[binding_eV,kinetic_eV,electrons,make-up]": [[8.1, 54.0, 4, "86% C 2p"], [10.2, 192.4, 2, "64% Cu 3d"], [10.6, 252.6, 4, "95% Cu 3d"], [11.1, 191.7, 4, "71% Cu 3d, 22% C 2p"], [12.9, 43.1, 4, "75% C 2p"], [12.9, 63.0, 2, "57% C 2p"], [13.6, 62.1, 4, "59% C 2p, 23% H 1s"], [14.3, 68.2, 2, "36% C 2p, 24% F 2p"], [16.2, 93.1, 2, "100% F 2p"], [16.7, 89.6, 4, "97% F 2p"], [17.4, 30.0, 2, "54% C 2p, 29% H 1s"], [17.8, 37.3, 4, "48% C 2p, 25% C 2s"], [17.8, 82.1, 4, "98% F 2p"], [19.1, 63.0, 2, "71% F 2p, 20% P 3p"], [19.8, 76.4, 4, "83% F 2p"], [22.3, 42.6, 4, "55% C 2s, 30% C 2p"], [23.0, 63.6, 2, "57% F 2p, 25% P 3s"], [26.8, 38.5, 2, "63% C 2s, 25% C 2p"], [38.7, 105.4, 4, "88% F 2s"], [40.2, 90.1, 2, "75% F 2s"], [80.2, 137.4, 6, "100% Cu 3p", "DFT's"], [124.1, 72.1, 2, "98% Cu 3s", "DFT's"], [279.6, 435.5, 10, "99% C 1s", "DFT's"], [675.4, 1012.8, 6, "100% F 1s", "DFT's"]], "BEB_cross_section_Å²": {"10 eV": 0.587, "12 eV": 1.35, "15 eV": 2.99, "20 eV": 6.38, "30 eV": 12.5, "50 eV": 18.4, "70 eV": 20.4, "100 eV": 20.8, "200 eV": 18.1, "500 eV": 11.6, "1000 eV": 7.36}, "its_peak": {"eV": 92, "Å²": 20.9}, "BEB_rate_coefficient_for_Maxwellian_electrons_m³_per_s": {"kT = 2 eV": 7.4e-16, "kT = 3 eV": 4.6e-15, "kT = 5 eV": 2.6e-14, "kT = 10 eV": 1.3e-13}, "agreement": "Its first level, at 8.10 eV, is 1% below ωB97M-V's vertical ionisation energy without its spin–orbit shift. Its peak is 20% above that on Hartree–Fock's levels, and its rate at kT = 3 eV is 8% above theirs."}, "in_ωB97M-V": {"dipole_moment_D": 0.61, "mean_polarisability_Å³": 15.4}, "atoms_in_ωB97X-D3(BJ)_Å": "Cu 0.000 0.000 0.000; C 0.877 0.821 1.824; C 0.082 -0.316 2.160; C 0.638 -1.453 1.502; C 1.777 -1.020 0.759; C 1.925 0.385 0.959; H 0.726 1.838 2.185; H -0.784 -0.318 2.822; H 0.271 -2.477 1.573; H 2.432 -1.655 0.162; H 2.715 1.011 0.543; F -1.231 -0.715 -2.794; P -1.214 0.341 -1.646; F -2.753 0.480 -1.435; F -0.984 1.619 -2.510", "run_times": ["ωB97X-D3(BJ) relaxations of a neutral species, with its vibrations, and its single points in four functionals and with spin–orbit coupling, and its ions at that structure, its Hartree–Fock orbitals and its dipole in small fields, in PySCF (15 atoms): 1,431 s on 8 vCPUs (AMD EPYC).", "ωB97X-D3(BJ) single points of a neutral and its cation, with the neutral's Hartree–Fock orbitals and G0W0 levels, in PySCF (15 atoms): 299 s on 8 vCPUs (Intel Xeon)."]}